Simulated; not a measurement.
{"formula": "CaCu3P2", "space_group": "C2/m", "property": "plasma frequency and Fermi velocity", "method": {"name": "r²SCAN", "program": "The DFT code and BoltzTraP2 26.3.1", "known_error": "In our tests on 28 metals, its plasma frequencies missed the measured ones by 13% in the median and were mostly too high, most of all in the magnets Fe and FeSn, at 1.7 and 2.6 times the measured."}, "notes": ["BoltzTraP2 interpolated the bands from 352 irreducible k-points. The sums over the Fermi surface are at 300 K, without spin–orbit coupling. The plasma frequency is Drude's, unscreened. All electrons are taken to have one mean free path λ, which isn't calculated. Correlations that make electrons heavier are left out."], "values": {"plasma_frequency_eV": 2.7, "rms_fermi_velocity_1e5_m_per_s": 5.02, "resistivity_times_mean_free_path_1e-16_ohm_m2": 36.7, "lowest_plasma_frequency_eV": 1.79, "highest_plasma_frequency_eV": 3.13, "resistivity_times_mean_free_path_along_best_axis_1e-16_ohm_m2": 28.4, "resistivity_times_mean_free_path_along_worst_axis_1e-16_ohm_m2": 70.2}, "structure": {"cell": {"a": 14.575, "b": 3.881, "c": 7.002, "beta": 114.66}, "sites": [["Ca", "4i", 0.1507, 0, 0.0667], ["Cu", "4i", 0.0457, 0, 0.3758], ["Cu", "4i", 0.3141, 0, 0.5624], ["Cu", "4i", 0.404, 0, 0.3248], ["P", "4i", 0.1917, 0, 0.6902], ["P", "4i", 0.4813, 0, 0.8231]], "relaxed_in": "r²SCAN", "starting_structure": "a calculated one from the Alexandria database"}, "ground_state": {"method": "r²SCAN", "program": "dft", "energy_above_hull_meV_per_atom": 8, "magnetic_order": "none"}, "notes_on_the_results": {"notes": ["The plasma frequency is 3.13 eV along b, 2.97 at 2° from c and 1.79 at 2° from the normal to the bc plane, with a root mean square of 2.70. On their own k-mesh, these sums have 0.17 states per eV and atom at the Fermi level.", "The resistivity times λ is 28.4 × 10⁻¹⁶ Ω m² along b, 31.0 at 7° from c and 70.2 at 7° from the normal to the bc plane, with a harmonic mean of 36.7."]}, "run_times": {"this_property": ["r²SCAN single point with band energies, 3 runs (12 atoms, 240 k-points): from 13 s (bands at 121 k-points) to 22 s (bands at 320 k-points) on 16 vCPUs (AMD EPYC), summing to 54 s.", "BoltzTraP2, band interpolation and Boltzmann transport, 2 runs (12 atoms, 4 bands): 3 s (352 irreducible k-points) and 4 s (121 irreducible k-points) on 4 vCPUs (AMD EPYC).", "Together these used 15 vCPU-minutes."]}}